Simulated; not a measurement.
{"formula": "Zr4ZnC2Sb", "space_group": "P-6m2", "property": "electric field gradients and quadrupole couplings", "method": {"name": "r²SCAN", "program": "dft", "known_error": "In our tests on 74 crystals, 83 quadrupole couplings of various elements lay typically 10% from the measured ones, and within 25% four times in five, though small ones can be far off."}, "notes": ["The gradients are for atoms at rest. Vzz is the tensor's principal value of largest size. A coupling is the size of eQVzz/h, for the isotope's tabulated quadrupole moment Q (Stone, IAEA, INDC(NDS)-0833, 2021). A site's number counts its element's sites in the structure's order.", "Spin–orbit coupling is left out, which can move the gradients at and beside Sb. In our tests it moved some heavy elements' by next to nothing, and Bi's in Bi₂Se₃ by over half.", "At Zr1, Zr2, Zn and C, a coarser mesh of k-points may change the gradient by up to a quarter, or by 0.04 × 10²¹ V/m² where it is small."], "structure": {"cell": {"a": 3.379, "c": 14.155}, "sites": [["Zr", "2g", 0, 0, 0.3358], ["Zr", "2h", "1/3", "2/3", 0.1592], ["Zn", "1a", 0, 0, 0], ["C", "2i", "2/3", "1/3", 0.2474], ["Sb", "1d", "1/3", "2/3", 0.5]], "relaxed_in": "r²SCAN", "starting_structure": "a calculated one from the Open Quantum Materials Database"}, "values": {"sites": {"Zr1": {"Vzz_1e21_V_per_m2": 2.85, "asymmetry": 0.0, "isotope": "91Zr", "quadrupole_coupling_size_MHz": 12.1, "highest_NQR_line_MHz": 3.64}, "Zr2": {"Vzz_1e21_V_per_m2": 4.28, "asymmetry": 0.0, "isotope": "91Zr", "quadrupole_coupling_size_MHz": 18.2, "highest_NQR_line_MHz": 5.46}, "Zn": {"Vzz_1e21_V_per_m2": -10.8, "asymmetry": 0.0, "isotope": "67Zn", "quadrupole_coupling_size_MHz": 31.7, "highest_NQR_line_MHz": 9.52}, "C": {"Vzz_1e21_V_per_m2": 0.08, "asymmetry": 0.0}, "Sb": {"Vzz_1e21_V_per_m2": -26.5, "asymmetry": 0.0, "Vzz_axis": "along c", "isotope": "121Sb", "quadrupole_coupling_size_MHz": 348, "highest_NQR_line_MHz": 104}}}, "ground_state": {"method": "r²SCAN", "program": "dft", "energy_above_hull_meV_per_atom": 116, "magnetic_order": "none"}, "notes_on_the_results": {"notes": ["By Löwdin's projections, Sb's p orbital along the axis of Vzz holds 1.35 electrons, and the two across it 1.10 each on average. These counts move charge from anions to cations, so they compare only between sites with like neighbours, and to about 0.03 electron. In our tests such counts followed large changes of a gradient, but not always those of about 10%."]}, "run_times": {"this_property": ["r²SCAN single point with electric field gradients (8 atoms, 3,456 k-points): 15 s on 16 vCPUs (Intel Xeon).", "r²SCAN single point with electric field gradients (8 atoms, 1,805 k-points): 52 s on 4 vCPUs (Intel Xeon).", "r²SCAN single point (8 atoms, 900 k-points): 44 s on 4 vCPUs (Intel Xeon).", "Together these used 10 vCPU-minutes."]}}